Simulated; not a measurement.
{"formula": "ScCu2", "space_group": "I4/mmm", "property": "Raman spectrum", "method": {"name": "harmonic modes at Γ, from force constants by perturbation theory in r²SCAN", "program": "The DFT code, with our own scripts for the modes and their symmetries", "known_error": "In our tests on 8 metals, half of 23 measured Raman lines were met within 2.1%, but three were 13 to 15% off."}, "notes": ["The lines' areas aren't calculated.", "The k-points can move a metal's low modes far: in our tests a denser mesh raised one by half in one metal, and made a large imaginary one real in another."], "caution": "Some of these results are doubtful; see the notes after them.", "values": {"lines_allowed_by_symmetry": 2, "strongest_line_cm-1": null, "strongest_line_percent_of_area": null, "strongest_line_efficiency_1e-9_per_cm_per_sr": null, "total_efficiency_1e-9_per_cm_per_sr": null, "lines": [{"frequency_cm-1": 159, "symmetry": "Eg", "kinetic_energy_and_motion": "Cu 100%"}, {"frequency_cm-1": 164, "symmetry": "A1g", "kinetic_energy_and_motion": "Cu 100%"}], "optical_modes_by_where_symmetry_allows_them": {"Raman": "A1g + Eg", "infrared": "A2u + Eu"}}, "structure": {"cell": {"a": 3.269, "c": 8.327}, "sites": [["Sc", "2a", 0, 0, 0], ["Cu", "4e", 0, 0, 0.3253]], "relaxed_in": "r²SCAN", "starting_structure": "a calculated one from the Materials Project"}, "ground_state": {"method": "r²SCAN", "program": "dft", "energy_above_hull_meV_per_atom": 0, "magnetic_order": "none"}, "notes_on_the_results": {"notes": ["In r²SCAN the crystal has no gap, so any laser would be in resonance.", "A separate calculation of its harmonic spectrum, by frozen waves, found no imaginary mode at its own wavevectors.", "The remaining notes are on the crystal's structure and ground state.", "Learned potentials relaxed some other structures of this formula and put them higher, and DFT didn't calculate them, so one may still be lower."]}, "run_times": {"this_property": ["r²SCAN DFPT Γ-point phonons with their ground state (3 atoms, 4,608 k-points): 2.7 min on 16 vCPUs (AMD EPYC)."]}}